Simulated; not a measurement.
{"formula": "Ba6TeSe2S3", "space_group": "C2/m", "property": "surface energy and band edges", "of": {"face": "(1 0 0)", "termination": "Ba, with BaSeS at 0.12 Å beneath it as cut"}, "method": {"name": "r²SCAN+rVV10 on a slab, with HSE06 for the band edges that are marked so", "program": "dft", "known_error": "In our tests on ten faces, ionisation energies were on average 0.4 eV off in HSE06 and 0.8 in r²SCAN, and up to 1.1 and 1.7 too low (MgO), and seven faces' affinities 0.3 and 0.4 eV off on average, and up to 0.9 and 1.2; the surface energy is untested."}, "notes": ["The cut breaks 4.6 Ba–S (3.18 Å) and 4.6 Ba–Se (3.29 Å) bonds per nm², for the two new faces together.", "The slab is bare and stoichiometric. A learned potential (PET-OMat) chose its cut and starting positions, from which r²SCAN+rVV10 relaxed it, with its middle held. A reconstruction may have been missed.", "The remaining notes are on the crystal's structure and ground state.", "The gap in r²SCAN+rVV10 is typically 20 to 30% too narrow, by our tests.", "With spin–orbit coupling a gap in r²SCAN+rVV10 is usually too narrow, so it needn't be nearer the real one than the gap without."], "values": {"surface_energy_J_per_m2": 0.47, "ionisation_energy_eV": 4.16, "electron_affinity_eV": 2.13, "ionisation_energy_hse06_eV": 4.4, "electron_affinity_hse06_eV": 1.88, "gap_at_face_eV": 2.04, "tensile_surface_stress_averaged_over_directions_N_per_m": 0.7, "outer_atoms_move_out_from_slab_middle_A": {"Ba": -0.04}}, "structure": {"cell": {"a": 20.253, "b": 4.64, "c": 9.302, "beta": 103.38}, "sites": [["Ba", "4i", 0.1656, 0, 0.5872], ["Ba", "4i", 0.1725, 0, 0.0817], ["Ba", "4i", 0.4982, 0, 0.266], ["Te", "2a", 0, 0, 0], ["Se", "4i", 0.3328, 0, 0.6653], ["S", "2c", 0, 0, 0.5], ["S", "4i", 0.3337, 0, 0.1686]], "relaxed_in": "r²SCAN+rVV10", "starting_structure": "a calculated one from the Alexandria database", "slab": {"atoms": 36, "thickness_A": 29.6, "surface_cell": {"a": 4.64, "b": 9.3, "gamma": 90.0}}}, "ground_state": {"method": "r²SCAN+rVV10", "program": "dft", "energy_above_hull_meV_per_atom": 21, "magnetic_order": "none"}, "notes_on_the_results": {"notes": ["The values leave out spin–orbit coupling, which takes the crystal's gap from 2.04 to 1.90 eV, and can move both band edges.", "Another cut of this face gives 0.42 J/m², as the mean of its two sides."]}, "run_times": {"this_property": ["The learned potential PET-OMat, first guess at the structure, which DFT may not use (12 atoms): 6 s on 4 vCPUs (Intel Xeon).", "The learned potential PET-OMat, screening and relaxations of candidate slabs, 3 runs (at most 128 atoms): from 29 s (1 face) to 5.6 min (17 faces) on 16 vCPUs (AMD EPYC), summing to 6.8 min.", "r²SCAN+rVV10 single point, 13 runs: from 10 s (12 atoms, 44 k-points) to 3.4 min (96 atoms, 4 k-points, cell with vacuum) on 16 vCPUs (Intel Xeon), summing to 13 min.", "r²SCAN+rVV10 single point, 4 runs: from 22 s (12 atoms, 45 k-points) to 53 s (24 atoms, 6 k-points, cell with vacuum) on 4 vCPUs (Intel Xeon), summing to 2.3 min.", "r²SCAN+rVV10 relaxation in a fixed cell, 8 runs (cell with vacuum): from 35 s (36 atoms, 8 k-points, 2 steps) to 3.2 min (96 atoms, 4 k-points, 5 steps) on 16 vCPUs (Intel Xeon), summing to 10 min.", "r²SCAN+rVV10 single point with band energies, 4 runs (cell with vacuum): from 68 s (36 atoms, 15 k-points, bands at 18 k-points) to 10 min (96 atoms, 4 k-points, bands at 14 k-points) on 16 vCPUs (Intel Xeon), summing to 16 min.", "r²SCAN+rVV10 single point with band energies, 2 runs (12 atoms, bands at 1 k-point): 14 s (30 k-points) and 16 s (25 k-points) on 4 vCPUs (Intel Xeon).", "HSE06 single point with band energies (12 atoms, 30 k-points, bands at 2 k-points): 21 s on 16 vCPUs (Intel Xeon).", "HSE06 single point, 4 runs (cell with vacuum): from 60 s (24 atoms, 6 k-points) to 2.0 min (48 atoms, 2 k-points) on 16 vCPUs (Intel Xeon), summing to 5.2 min.", "Together these used 14 vCPU-hours.", "These runs were for 4 cuts of its faces together."]}}